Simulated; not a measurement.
{"formula": "TiS", "space_group": "P6_3/mmc", "property": "orbital make-up of the electronic states", "method": {"name": "r²SCAN, with Löwdin's projections of the states", "program": "our DFT code", "known_error": "In our tests on 61 crystals, our DFT code and VASP agreed within 0.05 eV on a centre and 1 point on a share nine times in ten, but another choice of orbitals often changes a share by 10 to 60% of itself, and typically moves a centre by 0.1 eV, or by 0.3 for an early metal's d and 0.7 for a metal's p."}, "notes": ["Our DFT code projects the states on free atoms' orbitals, made orthogonal by Löwdin's method, and our own script averages over energy, so counts and shares are approximate.", "A shell's centre is the mean energy of the middle 80% of its filled states, over all its element's atoms, and its marks are the means around their 10% and 90% points. Its count includes its share of the bonds, so a formally empty shell has one too.", "Energies are from the Fermi level, and states are counted down to −17 eV. A shell may have gaps between its marks, so its centre is a mean and needn't be a level. Weight in a distant band can pull a mark far out, and the centre too.", "Densities of states are of both spins, and are converged to about 5%, except beside narrow peaks and in dips. Those at the Fermi level are averaged over about 0.1 eV, so beside a steep edge they take in its tail.", "The rest of the states lies in shells that aren't named, such as most elements' outer s, or in no orbital, as between the atoms. Most metals' empty p shells aren't projected on, so their neighbours' counts and shares take in part of that weight.", "The remaining notes are on the crystal's structure and ground state.", "A real form can lie above another if it is made at high pressure or temperature. DFT can also misrank two forms, as r²SCAN puts rutile above anatase, and hcp Co above bcc."], "structure": {"cell": {"a": 3.266, "c": 6.418}, "sites": [["Ti", "2a", 0, 0, 0], ["S", "2c", "1/3", "2/3", 0.25]], "relaxed_in": "r²SCAN", "starting_structure": "a measured one from the Crystallography Open Database"}, "values": {"filled_shells": {"Ti 3d": {"electrons_per_atom": 3.1, "centre_eV": -2.57, "lower_mark_eV": -7.9, "upper_mark_eV": -0.3}, "S 3p": {"electrons_per_atom": 4.6, "centre_eV": -5.5, "lower_mark_eV": -7.2, "upper_mark_eV": -3.7}}, "states_at_the_fermi_level_per_eV_per_atom": 0.71, "mean_states_per_eV_per_atom_in_ranges_from_the_fermi_level": {"−1.5 to 0 eV": 0.6, "−0.3 to 0 eV": 0.59, "0 to 0.3 eV": 0.52, "0 to 1.5 eV": 0.81}, "shares_at_the_fermi_level_percent": {"Ti 3d": 91, "S 3p": 4, "the rest": 5}, "states_at_the_fermi_level_per_eV_per_atom_of_its_element": {"Ti 3d": 1.29, "S 3p": 0.05}}, "ground_state": {"method": "r²SCAN", "program": "our DFT code", "energy_above_hull_meV_per_atom": 65, "magnetic_order": "none"}, "notes_on_the_results": {"notes": ["Within 1.5 eV of the Fermi level the density of states, per eV and atom and averaged over about 0.1 eV, is highest (1.20) at +1.45 eV. Within 1.5 eV of the Fermi level it is lowest (0.32) at the lower end of that range.", "The remaining notes are on the crystal's structure and ground state.", "The crystal lies 65 meV per atom above another structure of this formula, one from the Materials Project in space group P-6m2."]}, "run_times": {"this_property": ["Our DFT code, r²SCAN single point with density of states (4 atoms, 1,014 k-points, 5,290-point k-mesh for the density of states): 9 s on 4 vCPUs (AMD EPYC)."]}}